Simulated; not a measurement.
{"formula": "Tl2InGaTe4", "space_group": "I-42m", "property": "electric field gradients and quadrupole couplings", "method": {"name": "r²SCAN+rVV10", "program": "dft", "known_error": "In our tests on 74 crystals, 83 quadrupole couplings of various elements lay typically 10% from the measured ones, and within 25% four times in five, though small ones can be far off."}, "notes": ["The gradients are for atoms at rest. Vzz is the tensor's principal value of largest size. A coupling is the size of eQVzz/h, for the isotope's tabulated quadrupole moment Q (Stone, IAEA, INDC(NDS)-0833, 2021).", "Spin–orbit coupling is left out, which can move the gradients at and beside Tl, In and Te. In our tests it moved some heavy elements' by next to nothing, and Bi's in Bi₂Se₃ by over half.", "We haven't compared a gradient at Tl with measurement, so the known error doesn't cover it.", "The remaining notes are on the crystal's structure and ground state.", "Without spin–orbit coupling, a narrow gap in r²SCAN+rVV10 of a compound of Sb, Te, Hg or Tl can be too wide as well as too narrow."], "values": {"sites": {"Tl": {"Vzz_1e21_V_per_m2": -4.3, "asymmetry": 0.28}, "In": {"Vzz_1e21_V_per_m2": -2.68, "asymmetry": 0.0, "isotope": "115In", "quadrupole_coupling_size_MHz": 50.0, "highest_NQR_line_MHz": 8.34}, "Ga": {"Vzz_1e21_V_per_m2": -0.141, "asymmetry": 0.0, "Vzz_axis": "along c", "isotope": "69Ga", "quadrupole_coupling_size_MHz": 0.583, "highest_NQR_line_MHz": 0.292}, "Te": {"Vzz_1e21_V_per_m2": -27.9, "asymmetry": 0.59}}}, "structure": {"cell": {"a": 8.494, "c": 7.043}, "sites": [["Tl", "4c", 0, 0.5, 0], ["In", "2a", 0, 0, 0], ["Ga", "2b", 0, 0, 0.5], ["Te", "8i", 0.1743, 0.1743, 0.2669]], "relaxed_in": "r²SCAN+rVV10", "starting_structure": "a calculated one from the Open Quantum Materials Database"}, "ground_state": {"method": "r²SCAN+rVV10", "program": "dft", "energy_above_hull_meV_per_atom": 3, "magnetic_order": "none"}, "notes_on_the_results": {"notes": ["By Löwdin's projections, Ga's p orbital along the axis of Vzz holds 0.60 electrons, and the two across it 0.63 each on average. These counts move charge from anions to cations, so they compare only between sites with like neighbours, and to about 0.03 electron. In our tests an imbalance of under 0.2 electron followed the gradient poorly."]}, "run_times": {"this_property": ["r²SCAN+rVV10 single point with electric field gradients (8 atoms, 144 k-points): 28 s on 4 vCPUs (Intel Xeon).", "r²SCAN+rVV10 single point (8 atoms, 144 k-points): 43 s on 4 vCPUs (Intel Xeon).", "Together these used 4.7 vCPU-minutes."]}}